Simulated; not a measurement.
{"formula": "Fr2OsO3", "space_group": "P6_3/mmc", "property": "Mössbauer parameters", "of": {"nucleus": "189Os"}, "method": {"name": "r²SCAN+rVV10", "program": "dft", "known_error": "These runs use the DFT code's usual PAW data, as the ground state did."}, "notes": ["The parameters are for atoms at rest. Velocities are for the γ ray of 36.2 keV. The coupling is eQVzz, for the ground level's tabulated quadrupole moment Q of +860 mb (Stone, IAEA, INDC(NDS)-0833, 2021).", "The hyperfine field rests on the calculated magnetic order, leaves out its orbital and dipolar parts, which can be as large, and isn't given as a value. It has hardly been tested at this nucleus, and may be several times off.", "The isomer shift is against a source of ¹⁸⁹Ir, from the density at the nucleus by a straight line that is fitted to the measured shifts of 5 sites. So few sites, none of them in an alloy, make the known error itself unsure, and three of them are complex ions, which we calculated in salts of our own choice. We haven't compared this nucleus's calculated couplings with measured ones.", "Spin–orbit coupling is left out, which can move the gradients at and beside Os. In our tests it moved some heavy elements' by next to nothing, and Bi's in Bi₂Se₃ by over half.", "The gradients are those of the magnetic state, whose order, uneven filling of the orbitals or slight distortion can give a site a gradient or an asymmetry that the structure's symmetry forbids.", "The gradient at Os depends on how its open d shell is filled, which spin–orbit coupling, left out here, can change. In our tests on four salts of Fe with nearly degenerate d orbitals, the splittings were mostly 1.6 to 3 times too large.", "The remaining notes are on the crystal's structure and ground state.", "Nearly all the compounds of Fr from which the hull is built are copies of like elements' compounds, so a missing competing phase is likelier than usual.", "Without a U, the gap in r²SCAN+rVV10 of a compound with moments on an open d shell can be several times too narrow.", "With spin–orbit coupling a gap in r²SCAN+rVV10 is usually too narrow, so it needn't be nearer the real one than the gap without.", "The magnetic orders were compared without spin–orbit coupling, which is strong on Os, and can change which is lowest.", "r²SCAN+rVV10 can choose the wrong magnetic order, or give one to a crystal that really has none."], "structure": {"cell": {"a": 6.882, "c": 8.35}, "sites": [["Fr", "2a", 0, 0, 0], ["Fr", "2c", "1/3", "2/3", 0.25], ["Os", "2d", "1/3", "2/3", 0.75], ["O", "6h", 0.8158, 0.6316, 0.25]], "relaxed_in": "r²SCAN+rVV10", "starting_structure": "a guess, made by putting other elements into another crystal's structure, with its cell estimated from like compounds, by learned potentials and a fit to DFT's volumes"}, "values": {"sites": {"Os": {"isomer_shift_mm_per_s": -2.68, "quadrupole_coupling_mm_per_s": 5.46, "Vzz_1e21_V_per_m2": 7.66, "asymmetry": 0, "Vzz_axis": "along c", "contact_hyperfine_field_T": null}}}, "ground_state": {"method": "r²SCAN+rVV10", "program": "dft", "energy_above_hull_meV_per_atom": 50, "magnetic_order": "antiferromagnetic"}, "notes_on_the_results": {"notes": ["At Os the calculation gives a contact hyperfine field of size 10.2 T.", "By Löwdin's projections in the DFT code, Os's d orbitals hold 6.08 electrons, and dxy + dx²−y² − (dxz + dyz)/2 − dz² is −1.07, with z along the axis of Vzz. These counts move charge from anions to cations, so they compare only between sites with like neighbours, and to about 0.03 electron. A positive imbalance makes Vzz more positive, but uneven p orbitals, which aren't counted, often outweigh it."]}, "run_times": {"this_property": ["r²SCAN+rVV10 single point with electric field gradients (12 atoms, 180 k-points, spin-polarised): 2.8 min on 4 vCPUs (Intel Xeon).", "r²SCAN+rVV10 single point (12 atoms, 180 k-points, spin-polarised): 51 s on 16 vCPUs (Intel Xeon).", "Together these used 25 vCPU-minutes."]}}